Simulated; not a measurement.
{"formula": "Mg2ZnSi", "space_group": "Amm2", "property": "electric field gradients and quadrupole couplings", "method": {"name": "r²SCAN", "program": "dft", "known_error": "In our tests on 74 crystals, 83 quadrupole couplings of various elements lay typically 10% from the measured ones, and within 25% four times in five, though small ones can be far off."}, "notes": ["The gradients are for atoms at rest. Vzz is the tensor's principal value of largest size. A coupling is the size of eQVzz/h, for the isotope's tabulated quadrupole moment Q (Stone, IAEA, INDC(NDS)-0833, 2021). A site's number counts its element's sites in the structure's order."], "caution": "Some of these results are doubtful; see the notes after them.", "structure": {"cell": {"a": 3.983, "b": 3.945, "c": 9.535}, "sites": [["Mg", "2a", 0, 0, 0], ["Mg", "2b", 0.5, 0, 0.2869], ["Zn", "2a", 0, 0, 0.7155], ["Si", "2b", 0.5, 0, 0.5727]], "relaxed_in": "r²SCAN", "starting_structure": "a calculated one from the Alexandria database"}, "values": {"sites": {"Mg1": {"Vzz_1e21_V_per_m2": -0.94, "asymmetry": 0.16, "isotope": "25Mg", "quadrupole_coupling_size_MHz": 4.51, "highest_NQR_line_MHz": 1.35}, "Mg2": {"Vzz_1e21_V_per_m2": -0.77, "asymmetry": 0.04, "isotope": "25Mg", "quadrupole_coupling_size_MHz": 3.7, "highest_NQR_line_MHz": 1.11}, "Zn": {"Vzz_1e21_V_per_m2": 5.86, "asymmetry": 0.29, "Vzz_axis": "along b", "isotope": "67Zn", "quadrupole_coupling_size_MHz": 17.3, "highest_NQR_line_MHz": 5.1}, "Si": {"Vzz_1e21_V_per_m2": -1.95, "asymmetry": 0.52}}}, "ground_state": {"method": "r²SCAN", "program": "dft", "energy_above_hull_meV_per_atom": 105, "magnetic_order": "none"}, "notes_on_the_results": {"notes": ["At Mg1, Mg2 and Si, a coarser mesh of k-points may change the gradient by up to a quarter, or by 0.04 × 10²¹ V/m² where it is small."]}, "run_times": {"this_property": ["r²SCAN single point with electric field gradients, 2 runs (4 atoms): 13 s (5,400 k-points) and 36 s (13,824 k-points) on 16 vCPUs (AMD EPYC)."]}}